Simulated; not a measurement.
{"compound": "Cr(C10H9)2", "formula": "C20H18Cr", "g_per_mol": 310.4, "ligands_with_charges_guessed_from_their_bond_lengths": {"C10H9": "Cc1cc2cccc[c-]2c1, bound by 5 C"}, "crystal": "The start is a measured structure (at 173 K, Meredith et al., 2006, doi:10.1021/om060534u; COD 4074300). As it's used here, it's in P2_1/c and is made of molecules, with 2 C20H18Cr in a primitive cell.", "method": "Plane-wave PAW DFT in VASP 6.6.1, at 520 eV, without spin–orbit coupling. rev-vdW-DF2 relaxed the crystal, with its cell and in its starting symmetry unless a mode at Γ proved clearly unstable, and the free molecule. r²SCAN-D4, r²SCAN+rVV10 and, in all but the dearest crystals, PBE0-D4 are single points on those structures. The compound is taken to stay this crystal and to evaporate whole: melting, other crystal forms, the loss of a ligand and decomposition weren't calculated, so a value doesn't show that it can be sublimed. Each molecule is in a cube that keeps it over 9 Å from its images, with a dipole correction. The crystal's k-mesh is 2×2×2 for its energies, in a primitive cell of 7.7×8.7×11.6 Å. PBE0's exact exchange is cut off at 7 Å in both phases. No larger or smaller molecule was tried in the vapour. Every method shares rev-vdW-DF2's harmonic vibrations. The crystal has no thermal expansion or disorder, which overstates the entropy of sublimation and the pressure. The gas is ideal, with one conformer and any mirror image. Above its melting point the real pressure is the liquid's, which is lower. The vibrations come from finite differences, of 0.007 Å in the gas and 0.007 Å in the crystal, in a cell of 156 atoms at one k-point, with Phonopy and no dipole–dipole correction. Imaginary modes count as real, and none as under 8 cm⁻¹. By our own approximation, each group that can turn has a weak further spring, so that its entropy tends to a free rotor's and doesn't grow without limit.", "known_errors": ["In a check against measurements, rev-vdW-DF2 met our marks for enthalpies and temperatures, but missed our mark for changes between like compounds. They're mostly halides, carbonyls, cyclopentadienyls and β-diketonates, with no amide or alkoxide. Some vibrations, single points and gases' shapes were redone after its first scores.", "On 69 measured crystals the enthalpy's mean error was 13% in rev-vdW-DF2, 13% in r²SCAN-D4, 19% in r²SCAN+rVV10 and 11% in PBE0-D4, with biases of +8%, +3%, +17% and +3%. Part of that is the measurements', as two of one compound differ by 13% on average, in the 39 that have several. In rev-vdW-DF2 the change between 92 like pairs was off by 14 kJ/mol (81% of its mean size), with the right sign in 40 of the 53 changes of 10 kJ/mol or more.", "On 29, the kelvins at which a measured pressure is reached were off by 8%, 12%, 8% and 12%, in that order of methods, and the pressures by a mean 1.0, 1.6, 1.0 and 1.7 powers of ten. For the 16 metal-organics, hypothetical packings included, log10 of the calculated pressure over the measured one averaged +1.2, +1.9, +0.1 and +2.4, and 9 M(acac)3's entropies of sublimation were 12 to 20% too high, which r²SCAN+rVV10's high enthalpies offset.", "Hypothetical packings were off by 24% in 25 enthalpies and 15% in 6 temperatures, in rev-vdW-DF2. The worst temperature, ZrBr4's, was off by -44%.", "A second DFT program, our DFT code, repeated 44 early crystals' static energies on the same structures. It differed by a mean 1.5% in r²SCAN+rVV10, but was always lower in rev-vdW-DF2: by 4 to 7% for compounds with carbon, and by up to 18% for halides.", "In small crystals, 680 eV (six tested) or finer grids (five) moved the static energies by 0.6% at most. Another 3 Å on the least vacuum and the mesh's least repeat (eleven) moved them by up to 0.3%, or 2% in SbI3. A larger cell for the vibrations moved six crystals' entropies by up to 1.6%, and their lowest optical modes by up to 7%, but in 39 whose first cell had forces of over 0.04 eV/Å it moved the entropy by up to 6%, and in 17 of those a low mode by 10 to 58%. ", "For a random 30 early molecules of over 35 atoms, a longer search of the gas's shapes, from another seed, gained at most 0.6 kJ/mol (0.3% of the static energy). "], "spin": {"net_unpaired_electrons": "4", "about": "The lowest that was found in r²SCAN, for the molecule in its starting shape. It's held in both phases, with the crystal's molecules parallel.", "others_in_kJ_per_mol_above_it": {"2": 54, "0": 157}}, "sublimation": [{"change": "Cr(C10H9)2, crystal → Cr(C10H9)2, gas", "static_energy_kJ_per_mol": {"rev-vdW-DF2": 120.9, "r²SCAN-D4": 114.3, "r²SCAN+rVV10": 126.1, "PBE0-D4": 114.5, "range": "11.8 kJ/mol, 10% of their mean size"}, "enthalpy_at_298_K_kJ_per_mol": {"rev-vdW-DF2": 116.0, "r²SCAN-D4": 109.4, "r²SCAN+rVV10": 121.2, "PBE0-D4": 109.6, "range": "11.8 kJ/mol, 10% of their mean size"}, "entropy_at_298_K_and_1_bar_J_per_mol_K": 226, "zero_point_change_kJ_per_mol": -3.4}], "vapour_pressure_over_the_crystal": {"°C": [25, 100, 150, 200], "log10_Pa": {"r²SCAN-D4": [-2.3, 1.5, 3.3, 4.7], "r²SCAN+rVV10": [-4.4, -0.2, 1.8, 3.4], "PBE0-D4": [-2.4, 1.5, 3.3, 4.7]}, "K_at_which_it_is_133_Pa_(1_Torr)": {"rev-vdW-DF2": 413, "r²SCAN-D4": 389, "r²SCAN+rVV10": 432, "PBE0-D4": 390, "range": "43 K, 11% of their mean size"}}, "parts_of_the_first_static_energy_kJ_per_mol": {"parting_the_rigid_molecules_in_rev-vdW-DF2": 122.8, "their_relaxing_in_the_gas_in_rev-vdW-DF2": -1.9, "the_D4_term_of_r²SCAN-D4": 74.2, "the_D4_term_of_PBE0-D4": 120.1}, "in_rev-vdW-DF2": {"mean_bonds_Å": {"measured": {"Cr–C": 2.308}, "relaxed_crystal": {"Cr–C": 2.28}, "gas": {"Cr–C": 2.289}}, "crystal": {"density_g_per_cm3": 1.346, "short_contacts_between_molecules_Å": {"C···H": 2.6, "H···H": 2.28, "C···C": 3.44}, "lowest_optical_modes_at_Γ_cm-1": "35 41 44 46 52 53 54 56 57 62 67 71", "space_group": "P2_1/c", "hall_symbol": "-P 2ybc", "cell_Å_and_degrees": [8.674, 7.695, 11.626, 90.0, 99.213, 90.0], "fractional_sites": "Cr 0.5000 0.5000 0.5000; C 0.8174 0.3496 0.7842; C 0.8580 0.2313 0.7013; C 0.6664 0.4154 0.7757; C 0.7485 0.1775 0.6069; C 0.1645 0.3087 0.4832; C 0.3890 0.4050 0.6482; C 0.4562 0.2167 0.5094; C 0.5519 0.3596 0.6830; C 0.5940 0.2404 0.5964; C 0.3292 0.3079 0.5462; H 0.9064 0.3896 0.8568; H 0.9773 0.1808 0.7117; H 0.6367 0.5094 0.8391; H 0.7811 0.0883 0.5417; H 0.1129 0.4398 0.4801; H 0.1594 0.2623 0.3931; H 0.0897 0.2234 0.5274; H 0.3213 0.4918 0.6952; H 0.4472 0.1353 0.4320"}, "gas": {"Cr(C10H9)2": {"search": "The learned potential OrbMol-v2 relaxed 32 shaken starts, with any groups turned, and no other isomer tried. DFT relaxed the shape that it has in the crystal's start, and the potential's lowest. The first ended lower, by 4.1 kJ/mol. One ring was then turned halfway to its next atom and it was relaxed again, which gained under 0.3 kJ/mol, if anything.", "ligand_atoms_at_bonding_distance": "Cr has 10 C", "dipole_D": 0.0, "symmetry_within_0.3_Å": {"symmetry_number": 2}, "lowest_modes_cm-1": "15 23 44 65 99 108 111 124 126 156 168 218", "structure_Å": "Cr 0.000 0.000 0.000; C 0.598 -2.699 -3.066; C 1.938 -2.417 -2.728; C -0.598 2.699 3.066; C -1.938 2.417 2.728; C -0.410 -1.761 -2.863; C 2.301 -1.190 -2.180; C 0.410 1.761 2.863; C -2.301 1.190 2.180; C -0.372 3.062 -1.083; C 0.372 -3.062 1.083; C -0.858 0.652 -1.951; C 1.331 1.113 -1.399; C 0.858 -0.652 1.951; C -1.331 -1.113 1.399; C -0.071 -0.505 -2.322; C 1.305 -0.215 -1.975; C 0.071 0.505 2.322; C -1.305 0.215 1.975; C 0.021 1.671 -1.479; C -0.021 -1.671 1.479; H 0.351 -3.669 -3.502; H 2.704 -3.174 -2.909; H -0.351 3.669 3.502; H -2.704 3.174 2.909; H -1.447 -1.988 -3.123; H 3.341 -0.981 -1.917; H 1.447 1.988 3.123; H -3.341 0.981 1.917; H -1.408 3.098 -0.715; H 0.282 3.454 -0.290; H -0.298 3.744 -1.947; H 1.408 -3.098 0.715; H -0.282 -3.454 0.290; H 0.298 -3.744 1.947; H -1.931 0.769 -2.106; H 2.221 1.643 -1.060; H 1.931 -0.769 2.106; H -2.221 -1.643 1.060"}}}, "run_times": ["r²SCAN single point on a molecule, to choose its spin, in VASP, 3 runs (39 atoms): 76 to 401 s each on 16 vCPUs (AMD EPYC, Intel Xeon).", "rev-vdW-DF2 relaxation of a crystal and its cell in VASP (78 atoms): 1,168 s on 16 vCPUs (AMD EPYC).", "rev-vdW-DF2 force constants of a crystal by finite differences in VASP, 3 runs (156 atoms): 4,479 to 5,228 s each on 16 vCPUs (AMD EPYC, Intel Xeon).", "phonons and free energies from the force constants, in Phonopy (78 atoms): 4 s on 4 vCPUs (Intel Xeon).", "single points on a crystal, up to r²SCAN+rVV10, in VASP (78 atoms): 759 s on 16 vCPUs (AMD EPYC).", "single points on a crystal, up to PBE0, in VASP (78 atoms): 4,077 s on 16 vCPUs (Intel Xeon).", "rev-vdW-DF2 single point on a molecule in its crystal's shape, in VASP (39 atoms): 702 s on 16 vCPUs (AMD EPYC).", "a search of a molecule's shapes, with the learned potential OrbMol-v2 (39 atoms): 251 s on 8 vCPUs (AMD EPYC).", "rev-vdW-DF2 relaxation of a molecule in VASP, 3 runs (39 atoms): 1,601 to 2,483 s each on 16 vCPUs (AMD EPYC, Intel Xeon).", "rev-vdW-DF2 force constants of a molecule by finite differences in VASP, 2 runs (39 atoms): 2,015 to 2,838 s each on 16 vCPUs (AMD EPYC, Intel Xeon).", "single points on a molecule, up to r²SCAN+rVV10, in VASP (39 atoms): 1,693 s on 16 vCPUs (Intel Xeon).", "single points on a molecule, up to PBE0, in VASP (39 atoms): 2,015 s on 16 vCPUs (AMD EPYC)."]}